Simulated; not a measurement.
{"material": "amorphous Ga₄₅Sn₂₈In₂₇ oxide", "family": "amorphous oxide semiconductors", "design": {"base": "Ga", "second": "In", "second_percent": 27, "third": "Sn", "third_percent": 28, "fourth": null, "fourth_percent": 0}, "nominal_atomic_percent": {"Ga": 17.05, "In": 10.23, "O": 62.12, "Sn": 10.61}, "method": "One cell of this glass, which learned potentials quenched from the melt and DFT then relaxed. One cell's values scatter about the glass's. Springs kept the hot anions from pairing. So fast a quench leaves more disorder than a real glass has, and the composition may really crystallise or unmix. VASP then calculated the cells in r²SCAN+rVV10 at one k-point, without spin. A cell counts as relaxed if no force is over 0.15 eV/Å. A learned potential proposes how the ions follow a strain or a field, and directions in which it slides are pinned. That can leave one cell's modulus a fifth too high. The moduli are Voigt's averages, an upper bound. Neighbours are counted within 1.32 times the cation's usual distance to its three nearest anions, and their means are over the cations. The mean bond length averages each kind of bond's median. The formation energy is from the elements' crystals and molecules, whose runs had their own cutoff and k-meshes, with no correction. The electrons' responses are plain r²SCAN's. The spectrum is of independent electrons on a finer mesh, with the empty bands raised by HSE06's shift. Tauc's line is fitted where α is 30,000 to 200,000 per cm, and no gap is given where it ends well below the cells' lowest transitions. The index is at 633 nm, from ε∞ in a finite field, with that spectrum's dispersion.", "check_against_measurements": {"summary": "Against measurements on dense films and bulk glasses of oxides and oxynitrides, this method's mean error, and its root-mean-square error in a change, were: density 1% low and 5% (45 cases); Young's modulus 18% low and 21% (29 cases); index 1% high and 3% (34 cases); dielectric constant κ 3% low and 37% (76 cases); Tauc gap 13% low and 23% (31 cases, and 1 with no value). Over amorphous materials of all sorts, they were 1% high and 2% for 50 bond lengths, and 1% high and 13% for 53 coordination numbers. No formation energy or thermal conductivity was compared.", "properties": {"density": {"bar": "met", "least_change_taken_as_resolved": "12%"}, "Young's modulus": {"bar": "missed, with an error in a change of 21% (23% among films), against a bar of 11% and 64% for predicting no change", "least_change_taken_as_resolved": "26%"}, "refractive index": {"bar": "missed, with an error in a change of 4.1% among films, against a bar of 3.5% and 19% for predicting no change", "least_change_taken_as_resolved": "7%"}, "dielectric constant κ": {"bar": "missed, with an error in a change of 37% (45% among films), against a bar of 15% and 90% for predicting no change", "least_change_taken_as_resolved": "57%"}, "mean bond length": {"bar": "missed, with an error in a change of 2.7% among films, against a bar of 2% and 22% for predicting no change", "least_change_taken_as_resolved": "4%"}, "mean coordination number": {"bar": "missed, with an error in a change of 13% (15% among films), against a bar of 10% and 69% for predicting no change", "least_change_taken_as_resolved": "17%"}}}, "atoms_in_the_cell": {"Ga": 18, "In": 10, "O": 64, "Sn": 11}, "density_g_per_cm3": 6.14, "youngs_modulus_gpa": 110.965, "mean_coordination": 5.205, "mean_bond_length_angstrom": 2.017, "formation_energy_ev_per_atom": -1.866, "bulk_modulus_gpa": 92.557, "shear_modulus_gpa": 42.673, "failures": [], "structure_from_the_learned_potential": {"cubic_cell_side_angstrom": 10.875, "positions_angstrom": {"Ga": [[1.201, 6.187, 3.76], [7.079, 5.185, 0.804], [7.887, 1.314, 4.983], [9.077, 7.792, 2.968], [9.892, 2.837, 7.178], [10.474, 10.744, 3.462], [0.826, 8.358, 9.494], [8.448, 9.277, 5.913], [6.598, 8.374, 0.794], [2.238, 3.443, 3.458], [2.35, 2.738, 8.128], [4.766, 10.486, 10.762], [2.446, 9.163, 4.545], [8.424, 2.288, 10.238], [10.538, 7.102, 6.742], [8.509, 5.961, 5.32], [3.279, 0.759, 2.238], [8.451, 8.866, 8.823]], "In": [[6.645, 4.121, 3.998], [4.694, 1.365, 4.855], [5.377, 4.076, 6.921], [4.334, 6.158, 2.633], [8.299, 5.356, 8.79], [10.461, 5.263, 1.131], [5.695, 9.21, 3.466], [2.432, 6.369, 7.255], [9.689, 3.299, 3.531], [0.544, 0.359, 8.713]], "O": [[10.24, 9.589, 9.545], [9.563, 8.563, 7.231], [7.665, 2.386, 3.314], [5.214, 1.38, 0.298], [6.605, 1.782, 6.263], [4.354, 5.903, 6.791], [6.466, 0.284, 3.945], [2.241, 0.791, 7.227], [6.792, 8.694, 5.33], [0.896, 3.066, 6.811], [9.0, 10.696, 4.864], [8.116, 0.976, 0.826], [4.712, 1.842, 2.768], [4.574, 0.052, 8.921], [7.674, 10.11, 7.654], [0.21, 0.39, 1.507], [7.307, 7.822, 2.452], [0.688, 6.978, 8.325], [1.714, 1.863, 9.702], [4.324, 2.678, 8.135], [8.155, 9.021, 10.707], [3.61, 10.374, 3.685], [3.419, 6.848, 9.362], [3.126, 10.33, 0.875], [5.488, 8.88, 10.224], [0.992, 6.469, 5.621], [1.953, 7.945, 3.248], [7.11, 3.43, 0.207], [9.381, 5.624, 6.91], [2.704, 6.243, 1.2], [4.264, 4.129, 0.065], [9.562, 9.504, 2.417], [8.53, 5.05, 3.737], [4.771, 10.757, 6.322], [6.001, 10.135, 1.523], [2.645, 8.581, 6.285], [7.405, 7.271, 8.504], [0.925, 8.113, 0.386], [6.724, 5.671, 5.712], [0.945, 10.283, 4.71], [9.166, 3.445, 8.787], [6.204, 4.76, 8.732], [6.143, 6.581, 0.105], [1.997, 9.648, 8.953], [6.022, 5.035, 2.309], [2.619, 2.111, 4.695], [10.038, 1.275, 10.154], [4.981, 8.38, 7.636], [10.811, 1.633, 3.963], [4.558, 8.068, 1.796], [0.609, 4.38, 3.367], [8.734, 5.697, 0.042], [9.203, 7.64, 4.852], [2.38, 4.575, 8.461], [9.9, 3.209, 1.358], [6.937, 1.794, 9.076], [5.019, 3.479, 5.013], [10.321, 0.964, 7.066], [2.172, 2.259, 1.946], [10.518, 6.685, 2.587], [2.914, 5.155, 3.756], [1.043, 4.287, 0.072], [4.573, 7.582, 4.301], [8.937, 2.905, 5.586]], "Sn": [[5.42, 7.141, 9.197], [6.165, 0.507, 7.729], [0.646, 2.233, 0.557], [5.51, 7.336, 5.995], [1.012, 1.294, 5.664], [3.425, 9.917, 7.57], [2.623, 8.317, 1.337], [9.522, 10.383, 0.528], [5.438, 2.96, 9.904], [2.744, 5.187, 10.354], [6.494, 1.18, 2.007]]}}, "structure_relaxed_by_dft": {"cubic_cell_side_angstrom": 10.858, "positions_angstrom": {"Ga": [[1.198, 6.178, 3.749], [7.076, 5.182, 0.81], [7.876, 1.316, 4.975], [9.056, 7.772, 2.973], [9.882, 2.844, 7.166], [10.473, 10.723, 3.454], [0.818, 8.339, 9.481], [8.44, 9.267, 5.91], [6.595, 8.365, 0.793], [2.252, 3.443, 3.459], [2.363, 2.724, 8.114], [4.75, 10.471, 10.744], [2.47, 9.129, 4.546], [8.421, 2.278, 10.231], [10.516, 7.079, 6.727], [8.494, 5.943, 5.302], [3.274, 0.77, 2.23], [8.432, 8.847, 8.813]], "In": [[6.622, 4.114, 3.986], [4.68, 1.354, 4.841], [5.375, 4.061, 6.906], [4.318, 6.159, 2.604], [8.281, 5.341, 8.772], [10.451, 5.266, 1.116], [5.685, 9.2, 3.463], [2.428, 6.365, 7.25], [9.675, 3.298, 3.513], [0.554, 0.359, 8.703]], "O": [[10.226, 9.586, 9.522], [9.563, 8.556, 7.239], [7.661, 2.385, 3.293], [5.191, 1.389, 0.304], [6.594, 1.803, 6.267], [4.357, 5.892, 6.813], [6.461, 0.284, 3.943], [2.25, 0.783, 7.211], [6.79, 8.659, 5.306], [0.908, 3.062, 6.8], [8.997, 10.681, 4.85], [8.113, 0.937, 0.819], [4.713, 1.859, 2.758], [4.555, 0.061, 8.906], [7.646, 10.09, 7.633], [0.238, 0.384, 1.513], [7.276, 7.801, 2.465], [0.671, 6.936, 8.334], [1.739, 1.85, 9.695], [4.329, 2.659, 8.123], [8.164, 8.977, 10.705], [3.62, 10.363, 3.676], [3.4, 6.867, 9.364], [3.105, 10.316, 0.87], [5.511, 8.883, 10.183], [1.001, 6.456, 5.613], [1.931, 7.945, 3.233], [7.103, 3.41, 0.234], [9.358, 5.59, 6.899], [2.654, 6.241, 1.189], [4.25, 4.13, 0.071], [9.542, 9.484, 2.414], [8.509, 5.054, 3.698], [4.77, 10.726, 6.302], [5.979, 10.125, 1.521], [2.618, 8.557, 6.301], [7.382, 7.249, 8.474], [0.866, 8.146, 0.411], [6.702, 5.666, 5.695], [0.963, 10.262, 4.707], [9.152, 3.436, 8.783], [6.199, 4.721, 8.727], [6.121, 6.57, 0.103], [2.007, 9.625, 8.958], [6.003, 5.037, 2.307], [2.618, 2.093, 4.687], [10.044, 1.273, 10.141], [4.964, 8.374, 7.618], [10.802, 1.638, 3.956], [4.533, 8.062, 1.779], [0.613, 4.368, 3.363], [8.726, 5.697, 0.028], [9.209, 7.631, 4.86], [2.398, 4.569, 8.437], [9.884, 3.206, 1.345], [6.927, 1.772, 9.082], [4.993, 3.471, 5.0], [10.303, 0.958, 7.058], [2.178, 2.275, 1.933], [10.504, 6.675, 2.585], [2.924, 5.163, 3.752], [1.033, 4.277, 0.046], [4.512, 7.608, 4.312], [8.917, 2.913, 5.569]], "Sn": [[5.404, 7.141, 9.18], [6.146, 0.514, 7.72], [0.654, 2.236, 0.551], [5.492, 7.325, 5.982], [1.008, 1.284, 5.655], [3.421, 9.9, 7.562], [2.589, 8.315, 1.331], [9.538, 10.344, 0.53], [5.431, 2.962, 9.895], [2.733, 5.182, 10.332], [6.492, 1.183, 1.995]]}}, "run_times": ["melt and quench on the learned potential PET-MAD-S 1.6 (with VASP's single points, to correct its pressure), 6 runs (98 to 103 atoms): 2,503 to 5,244 s each on 16 vCPUs (AMD EPYC, Intel Xeon).", "r²SCAN+rVV10 relaxation in VASP, 6 runs (98 to 103 atoms): 740 to 5,861 s each on 16 vCPUs (AMD EPYC, Intel Xeon).", "r²SCAN response to a field in VASP, 4 runs (100 to 103 atoms): 3,021 to 3,571 s each on 16 vCPUs (AMD EPYC).", "r²SCAN+rVV10 force constants in VASP, 4 runs (100 to 103 atoms): 1,619 to 2,489 s each on 16 vCPUs (AMD EPYC, Intel Xeon).", "r²SCAN+rVV10 elastic constants in VASP, 5 runs (98 to 103 atoms): 3,143 to 3,663 s each on 16 vCPUs (AMD EPYC).", "HSE06 levels in VASP, 4 runs (100 to 103 atoms): 304 to 419 s each on 16 vCPUs (AMD EPYC, Intel Xeon).", "r²SCAN optical spectrum in VASP, 4 runs (100 to 103 atoms): 2,029 to 3,411 s each on 16 vCPUs (AMD EPYC).", "r²SCAN+rVV10 elastic constants in VASP, with no result: 3,406 s on 16 vCPUs (AMD EPYC)."]}